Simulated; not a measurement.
{"formula": "Rb2NaOBr", "space_group": "P4/mmm", "property": "band gap", "method": {"name": "HSE06, without phonons or spin–orbit coupling, but for the values that name the coupling", "program": "dft", "known_error": "In our tests on 150 semiconductors to which it gave 1 to 4 eV, HSE06 missed the measured gap by 0.3 eV on average, and was up to about 1 eV too narrow in ionic ones."}, "values": {"band_gap_eV": 2.24, "gap_type": "indirect, but nearly direct", "valence_top_at": "Z", "conduction_bottom_at": "Γ", "least_direct_gap_eV": 2.25, "least_direct_gap_at": "Γ", "band_gap_with_spin_orbit_eV": 2.24}, "structure": {"cell": {"a": 5.598, "c": 4.406}, "sites": [["Rb", "2e", 0, 0.5, 0.5], ["Na", "1a", 0, 0, 0], ["O", "1b", 0, 0, 0.5], ["Br", "1c", 0.5, 0.5, 0]], "relaxed_in": "r²SCAN+rVV10", "starting_structure": "a calculated one from the Alexandria database"}, "ground_state": {"method": "r²SCAN+rVV10", "program": "dft", "energy_above_hull_meV_per_atom": 61, "band_gap_eV": 1.34, "magnetic_order": "none"}, "notes_on_the_results": {"notes": ["Spin–orbit coupling doesn't change the gap in r²SCAN on this structure, and so is taken not to change HSE06's."]}, "run_times": {"this_property": ["HSE06 single point with band energies (5 atoms, 108 k-points, bands at 3 k-points): 8 s on 16 vCPUs (Intel Xeon).", "r²SCAN single point, 2 runs (5 atoms): 8 s (72 k-points) and 9 s (300 k-points) on 4 vCPUs (Intel Xeon).", "r²SCAN single point with band energies, 2 runs (5 atoms, 72 k-points): 8 s (bands at 16 k-points) and 11 s (bands at 61 k-points) on 4 vCPUs (Intel Xeon).", "r²SCAN+SOC single point with band energies (5 atoms, 72 k-points, with a search for the band edges over many further k-points): 6 s on 16 vCPUs (Intel Xeon).", "Together these used 6.1 vCPU-minutes.", "Of these, the runs added for a study of the band edges with spin–orbit coupling (methods run: r²SCAN, r²SCAN+SOC) used 4.0 vCPU-minutes.", "A calculation may also rest on runs that weren't added for it."]}}